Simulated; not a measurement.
{"step": "CHCO* → CH* + CO*", "face": "Ru(10-15)", "about": "Part of a network of reactions for the thermal atomic layer deposition of Ru on itself. The slab was cut from the crystal at rev-vdW-DF2's lattice (a = 2.711, c = 4.276 Å), and is 7.2 Å thick, with its lowest 50% of atoms held. It has narrow (0001) terraces, between steps of both close-packed sorts. In rev-vdW-DF2's tests of this slab with Cl, CO and an adatom, a finer k-mesh than the energies' moved an energy of adsorption by up to 0.01 eV (0.6%), a wider cell (where the site was the same) by 0.01 eV (0.6%), and more held layers by 0.13 eV (7.0%), where the percentages are of those energies' mean size.", "method": "Plane-wave PAW DFT in our DFT code. rev-vdW-DF2 made the structures and vibrations, from starts that learned potentials proposed, and r²SCAN+rVV10, optB88-vdW and RPBE are single points on those structures. optB88-vdW is close kin to rev-vdW-DF2, so their agreement shows little, and RPBE has no dispersion, so it binds large fragments too weakly. A star marks what is adsorbed. Each fragment is alone in its cell on a clean face, where a film that grows is crowded and rough. Energies are electronic, with no zero-point energy unless they say so. The slab is Ru80, with its lowest 40 atoms held, in a cell of 1.35 nm² by 22.5 Å, with a dipole correction. Its k-mesh is 2×2 shifted for structures and 3×3 for energies, which are extrapolated from a Gaussian smearing of 0.2 eV. Each energy had a search for lower electronic states. rev-vdW-DF2's also tested for a magnet, and the other methods have spin only where it found one. Wavenumbers are with the slab held still, so by the reduced mass the stretch of a bond to one of its atoms is too low, by up to about half where that atom is much the lighter. Reactants and products are each at their lowest found, and apart, from runs that aren't among those timed here. Atoms count as bonded within 1.22 times the sum of their covalent radii plus 0.1 Å, and hollows of different stacking aren't told apart.", "search": "The learned potential PET-MAD began 18 scans and 40 guesses with the bonds half made, and refined the lowest, which it also tried at 24 other places. Another learned potential climbed from 32 copies of the lowest tops. DFT tried 4 of the lowest paths, and a lower one may exist. Moves between sites and conformers are taken to be faster than the step. One calculator jumped between all these structures, which is the likely cause of any warning on its trajectory's energy.", "known_errors": ["Against 15 barriers of small molecules on Ru, Rh, Ir and NiAl, derived from measurements (three are those of functionals that match molecular beams, one of them RPBE), the mean absolute error was 0.41 eV (46% of the mean size) in rev-vdW-DF2, 0.50 (55%) in r²SCAN+rVV10, 0.35 (39%) in optB88-vdW and 0.16 (18%) in RPBE. On average rev-vdW-DF2 put the 7 from the gas 0.56 eV (77%) too low, the 5 splittings on the surface 0.29 eV (31%) too low and the 3 recombinations 0.28 eV (22%) too high. In rev-vdW-DF2, 29 differences between them of over 0.2 eV (0.87 on average) were 58% off, and 86% had the right sign. So rev-vdW-DF2 missed our pass mark (0.2 eV and 25%, with differences under 50% off and 85% right in sign). RPBE met it. Trends between faces are barely tested. No measured case had a halogen, a precursor or a large ligand, or was on Mo or a silicide.", "A random 162 steps were searched again on PET-MAD alone, about three times as hard and from another seed. In rev-vdW-DF2 its top was over 0.1 eV lower (about 14% of a typical barrier) in 24, and that much higher in 11. Only 10 of the lower ones were converged saddles that lead to the products, and those were at most 0.5 eV lower.", "As a test of the program alone, VASP made r²SCAN+rVV10 single points on the same structures for 1099 steps of smaller fragments without spin. Its barriers differed from our DFT code's by a mean 0.004 eV (0.6% of their mean size), and by at most 0.03."], "outcome": "The top is a saddle that was converged on DFT's forces, with a negative curvature along its mode. DFT relaxations from its two sides gave the structures before and after it. Those could stop at 0.05 eV/Å, so either may be a shelf and no true minimum.", "top_above_the_reactants_eV": {"rev-vdW-DF2": 0.59, "r²SCAN+rVV10": 0.68, "optB88-vdW": 0.58, "RPBE": 0.25, "range": "0.43 eV, 82% of their mean size (0.10 eV without RPBE)"}, "reaction_energy_eV": {"rev-vdW-DF2": -0.79, "r²SCAN+rVV10": -0.86, "optB88-vdW": -0.7, "RPBE": -0.68, "range": "0.18 eV, 24% of their mean size (0.16 eV without RPBE)", "signs": "agree"}, "rates": {"about": "By transition-state theory, at kT/h over the highest in free energy of the top and the two sides, with no tunnelling, diffusion or count of equivalent paths. Where two fragments meet, a constant is per site, and is to be multiplied by both coverages. The adsorbate's atoms vibrate harmonically on a rigid slab, with imaginary modes and those under 50 cm⁻¹ raised to that, which understates the entropy of what is loosely bound.", "°C": [200, 300, 400], "forward": {"rev-vdW-DF2_zero_point_change_to_the_top_eV": -0.04, "rev-vdW-DF2_prefactor_over_the_top_at_300_°C_per_s": "2.6e+13", "log10_rate_constant_per_s": {"rev-vdW-DF2": [7.5, 8.6, 9.4], "r²SCAN+rVV10": [6.6, 7.8, 8.7], "optB88-vdW": [7.6, 8.7, 9.5], "RPBE": [11.2, 11.6, 12.0], "range": [4.6, 3.8, 3.3], "range_without_RPBE": [1.0, 0.9, 0.8]}}, "backward": {"rev-vdW-DF2_zero_point_change_to_the_top_eV": 0.02, "rev-vdW-DF2_prefactor_over_the_top_at_300_°C_per_s": "3.1e+13", "log10_rate_constant_per_s": {"rev-vdW-DF2": [-1.4, 1.2, 3.1], "r²SCAN+rVV10": [-3.2, -0.3, 1.8], "optB88-vdW": [-0.4, 2.0, 3.8], "RPBE": [3.4, 5.2, 6.4], "range": [6.6, 5.5, 4.6], "range_without_RPBE": [2.8, 2.3, 2.0]}}}, "in_rev-vdW-DF2": {"apart": {"CHCO*": "C to 2 Ru; C to 3 Ru; O to 1 Ru", "CH*": "C to 4 Ru", "CO*": "C to 3 Ru; O to 2 Ru"}, "along_the_path": {"before": {"eV_against_the_top_on_the_structures_mesh": -0.02, "parting_C1–C3_Å": 1.47, "bonded": "C to 3 Ru; C to 2 Ru"}, "top": {"eV_against_the_top_on_the_structures_mesh": 0.0, "parting_C1–C3_Å": 1.63, "bonded": "C to 3 Ru; C to 2 Ru"}, "after": {"eV_against_the_top_on_the_structures_mesh": -1.18, "parting_C1–C3_Å": 3.02, "bonded": "C to 3 Ru; C to 2 Ru"}}, "at_the_top": {"bonds_to_the_slab_Å": {"C1–Ru(s)": [2.08, 2.09, 2.13], "C3–Ru(s)": [1.95, 2.41]}, "own_bonds_Å": {"C1–H2": 1.1, "C1–C3": 1.63, "C3–O4": 1.19}, "bader_charge_e": -0.66, "bader_charges_e": {"C1": -0.48, "H2": 0.1, "C3": 0.77, "O4": -1.06}, "work_function_eV": {"clean": 4.87, "with_it": 5.17}, "d_band_centre_of_the_bonded_atoms_when_clean_eV": -1.39, "largest_move_of_a_slab_atom_Å": 0.08, "wavenumbers_cm-1": "248i 58 136 298 353 361 527 576 711 903 1729 3000", "structure_Å": "C1 0.00 0.00 0.99; H2 0.66 0.12 1.86; C3 -1.42 -0.59 1.54; O4 -1.97 -0.44 2.59; Ru(s) 1.00 0.04 -0.85; Ru(s) -1.32 1.19 -0.09; Ru(s) -0.97 -1.55 -0.10"}}, "run_times": ["a search for a fragment's poses with the learned potential PET-MAD (84 atoms): 749 s on 16 vCPUs (Intel Xeon).", "a search for a step's saddles with the learned potential PET-MAD (84 atoms): 511 s on 16 vCPUs (AMD EPYC).", "rev-vdW-DF2 search for a saddle and its ends in our DFT code, with the learned potential PET-MAD choosing the steps, 2 runs (84 atoms): 628 to 1,318 s each on 16 vCPUs (AMD EPYC, Intel Xeon).", "rev-vdW-DF2 relaxation of a slab in our DFT code (80 atoms): 45 s on 16 vCPUs (AMD EPYC).", "rev-vdW-DF2 single point on a slab in our DFT code, with a search for lower electronic states, 3 runs (80 to 84 atoms): 29 to 595 s each on 16 vCPUs (AMD EPYC).", "r²SCAN+rVV10 single point on a slab in our DFT code, with a search for lower electronic states, 2 runs (80 to 84 atoms): 156 to 220 s each on 16 vCPUs (AMD EPYC).", "optB88-vdW single point on a slab in our DFT code, with a search for lower electronic states, 2 runs (80 to 84 atoms): 54 to 113 s each on 16 vCPUs (AMD EPYC, Intel Xeon).", "RPBE single point on a slab in our DFT code, with a search for lower electronic states, 2 runs (80 to 84 atoms): 37 to 92 s each on 16 vCPUs (AMD EPYC, Intel Xeon).", "searches for saddles and their ends with a learned potential, and not DFT (84 atoms): 32 s on one shared H100.", "rev-vdW-DF2 force constants of an adsorbate by finite differences in our DFT code (84 atoms): 729 s on 16 vCPUs (AMD EPYC)."]}